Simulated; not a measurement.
{"formula": "Rb3GaBi2", "space_group": "Ibam", "property": "orbital make-up of the electronic states", "method": {"name": "r²SCAN+rVV10, with Löwdin's projections of the states", "program": "our DFT code", "known_error": "In our tests on 61 crystals, our DFT code and VASP agreed within 0.05 eV on a centre and 1 point on a share nine times in ten, but another choice of orbitals often changes a share by 10 to 60% of itself, and typically moves a centre by 0.1 eV, or by 0.3 for an early metal's d and 0.7 for a metal's p."}, "notes": ["Our DFT code projects the states on free atoms' orbitals, made orthogonal by Löwdin's method, and our own script averages over energy, so counts and shares are approximate.", "A shell's centre is the mean energy of the middle 80% of its filled states, over all its element's atoms, and its marks are the means around their 10% and 90% points. Its count includes its share of the bonds, so a formally empty shell has one too.", "Energies are from the valence-band top, and states are counted down to −17 eV. A shell may have gaps between its marks, so its centre is a mean and needn't be a level. Weight in a distant band can pull a mark far out, and the centre too.", "The shares of the highest filled and the lowest empty state are means over any states that are degenerate with them. Those within 0.3 eV can differ, since a flatter band nearby can outweigh that state.", "These states are calculated without spin–orbit coupling, which would split Bi 6p and Rb 4p, and could mix or swap the make-up of the band edges.", "The remaining notes are on the crystal's structure and ground state.", "Without spin–orbit coupling, the gap in r²SCAN+rVV10 of a compound of Pb, Bi or Po can be far wider than the real one, as it is in PbTe and Bi₂Te₃.", "With spin–orbit coupling a gap in r²SCAN+rVV10 is usually too narrow, so it needn't be nearer the real one than the gap without."], "caution": "Some of these results are doubtful; see the notes after them.", "structure": {"cell": {"a": 9.004, "b": 15.251, "c": 7.511}, "sites": [["Rb", "4a", 0, 0, 0.25], ["Rb", "8j", 0.1938, 0.3278, 0], ["Ga", "4b", 0.5, 0, 0.25], ["Bi", "8j", 0.1803, 0.5906, 0]], "relaxed_in": "r²SCAN+rVV10", "starting_structure": "a calculated one, made by putting other elements into a structure from the Materials Project or the Crystallography Open Database and relaxing it with the learned potential PET-OMat"}, "values": {"filled_shells": {"Rb 4p": {"electrons_per_atom": 6.0, "centre_eV": -12.29, "lower_mark_eV": -12.6, "upper_mark_eV": -12.1}, "Ga 4s": {"electrons_per_atom": 1.2, "centre_eV": -5.68, "lower_mark_eV": -10.0, "upper_mark_eV": -4.8}, "Ga 4p": {"electrons_per_atom": 2.0, "centre_eV": null, "lower_mark_eV": null, "upper_mark_eV": -0.8}, "Bi 6s": {"electrons_per_atom": 1.7, "centre_eV": -9.97, "lower_mark_eV": -10.8, "upper_mark_eV": -7.5}, "Bi 6p": {"electrons_per_atom": 4.1, "centre_eV": -1.11, "lower_mark_eV": -3.8, "upper_mark_eV": -0.2}}, "shares_within_0.3_eV_of_the_valence_band_top_percent": {"Bi 6p": 89, "Ga 4p": 2, "the rest": 9}, "shares_within_0.3_eV_of_the_conduction_band_bottom_percent": {"Bi 6p": 22, "Bi 6s": 16, "Ga 4s": 3, "the rest": 58}, "shares_of_the_highest_filled_state_percent": {"Bi 6p": 94, "Ga 4p": 1, "the rest": 6}, "shares_of_the_lowest_empty_state_percent": {"Bi 6s": 20, "Bi 6p": 6, "Ga 4s": 3, "the rest": 71}}, "ground_state": {"method": "r²SCAN+rVV10", "program": "our DFT code", "energy_above_hull_meV_per_atom": 30, "magnetic_order": "none"}, "notes_on_the_results": {"notes": ["Part of Ga 4p lies far down, among the s bands, which pull its lower mark down to −10.3 eV, and can pull its centre too, which comes out at −3.17 eV, so neither is given as a value.", "The highest energy at which Rb 4p holds most of the states is −12.08 eV, and the next band begins 1.25 eV above that.", "The rest of the states lies in shells that aren't named, such as most elements' outer s, or in no orbital, as between the atoms. At the conduction-band bottom it is so large that the named shells are a poor description. Most metals' empty p shells aren't projected on, so their neighbours' counts and shares take in part of that weight.", "The remaining notes are on the crystal's structure and ground state.", "Spin–orbit coupling takes the ground state's density of states at the Fermi level from 0.00 to 0.08 per eV per atom."]}, "run_times": {"this_property": ["Our DFT code, r²SCAN+rVV10 single point with density of states (12 atoms, 5×5×5 k-mesh, 9×9×9 k-mesh for the density of states): 56 s on 16 vCPUs (Intel Xeon)."]}}